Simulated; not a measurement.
{"formula": "CuCrO2", "space_group": "R-3m", "property": "the optical frequencies, with the atoms that move in each", "method": {"name": "lattice dynamics at Γ, starting from the crystal as relaxed in AM05", "program": "VASP 6.6.1", "run_in": "AM05", "as_run": ["VASP calculated the vibrations at Γ from displacements in AM05, for the relaxed crystal, in its magnetic order and averaged over that order's domains."], "in_general": "The harmonic frequencies at the zone centre of the primitive cell are calculated in the ground state's own method and magnetic order, for a metal or an insulator. They leave out the longitudinal shift, anharmonicity and the rest of the zone, so they can't show that a crystal is stable. Against 15 or more crystals' measurements, r²SCAN's and HSE06's highest frequency was typically 2 or 3% off, more if soft. Our DFT code gives the force constants, or VASP the forces on displaced atoms, from which our own scripts take them. The scripts impose the crystal's symmetry and the acoustic sum rule, and find the modes."}, "notes": ["VASP calculated the vibrations at Γ from displacements in AM05, for the relaxed crystal, in its magnetic order and averaged over that order's domains."], "structure": {"cell": {"a": 2.898, "c": 17.284}, "sites": [["Cu", "3a", 0, 0, 0], ["Cr", "3b", 0, 0, 0.5], ["O", "6c", 0, 0, 0.1064]], "relaxed_in": "AM05", "starting_structure": "a measured one from the Crystallography Open Database"}, "values": {"lowest_optical_vibration_at_Γ_in_cm⁻¹": 138, "highest_vibration_at_Γ_without_the_longitudinal_shift_in_cm⁻¹": 682}, "notes_on_the_results": {"notes": ["Optical vibrations at Γ in cm⁻¹, each with the element that has the largest share of its kinetic energy: 138 (×2, 56% Cu), 373 (52% Cr), 440 (×2, 100% O), 499 (×2, 67% O), 669 (100% O), 682 (78% O). In a polar crystal these are the transverse frequencies.", "Each element's frequency in cm⁻¹, if one of its atoms moved in every primitive cell, all in step, with the other atoms held, as a root mean square over sites and directions: Cu 210, Cr 319 and O 506. That leaves out the forces between an atom and its own copies, the nearest 2.9 Å away, so an atom that moved alone could be far faster. The root mean square of all the frequencies at Γ, with the three acoustic ones as zero, is 406 cm⁻¹."]}, "run_times": {"this_calculation": ["VASP, AM05 forces in one displaced cell for Γ phonons, 14 runs (16 atoms, 150 k-points, spin-polarised): 5.5 to 10 min each on 16 vCPUs, summing to 1.7 h."]}}